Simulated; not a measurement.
{"formula": "MnSn3S6", "space_group": "P2_1/m", "property": "effective masses", "method": {"name": "r²SCAN without spin–orbit coupling or phonons, as the bare bands' conductivity masses, averaged over each edge's carriers at 300 K", "program": "The DFT code and BoltzTraP2 26.3.1", "known_error": "We have no test on magnets or on bands as narrow as its holes', whose masses depend strongly on the functional, and whose real carriers often hop as small polarons."}, "notes": ["A carrier's mass is the harmonic mean over directions.", "The distance to the next band is the least at one k-point, among the states within 0.1 eV of the edge.", "The masses are averaged over magnetic domains.", "The moments are held in their order, which a real crystal may have lost at 300 K. Another order, even of nearly the same energy, can halve or double a heavy mass.", "The remaining notes are on the crystal's structure and ground state.", "r²SCAN can choose the wrong magnetic order, or give one to a crystal that really has none."], "caution": "Some of these results are doubtful; see the notes after them.", "values": {"electron_mass_mₑ": 0.92, "electron_masses_by_direction_mₑ": {"along b": 0.66, "at 3° from the normal to the bc plane": 0.77, "at 3° from c": 2.2}, "electron_density_of_states_mass_mₑ": 1.5, "effective_density_of_conduction_states_at_300_K_per_cm3": 4.6e+19, "distance_to_the_next_conduction_band_of_its_spin_eV": 0.13, "hole_mass_mₑ": 3.5, "hole_masses_by_direction_mₑ": {"at 2° from c": 2.5, "along b": 2.7, "at 2° from the normal to the bc plane": 11}, "hole_density_of_states_mass_mₑ": 4.0, "effective_density_of_valence_states_at_300_K_per_cm3": 2e+20, "distance_to_the_next_valence_band_of_its_spin_eV": 0.05}, "structure": {"cell": {"a": 9.229, "b": 3.765, "c": 12.964, "beta": 94.99}, "sites": [["Mn", "2e", 0.044, 0.25, 0.1356], ["Sn", "2e", 0.127, 0.25, 0.6021], ["Sn", "2e", 0.3906, 0.25, 0.377], ["Sn", "2e", 0.6636, 0.25, 0.9606], ["S", "2e", 0.1565, 0.25, 0.9636], ["S", "2e", 0.4091, 0.25, 0.5942], ["S", "2e", 0.5085, 0.25, 0.1168], ["S", "2e", 0.8002, 0.25, 0.8027], ["S", "2e", 0.8561, 0.25, 0.5416], ["S", "2e", 0.8666, 0.25, 0.2699]], "relaxed_in": "r²SCAN", "starting_structure": "a calculated one from the Alexandria database"}, "ground_state": {"method": "r²SCAN", "program": "dft", "energy_above_hull_meV_per_atom": 56, "magnetic_order": "antiferromagnetic"}, "notes_on_the_results": {"notes": ["The gap of these bands, 0.57 eV, is well under HSE06's, 1.21, so their edges may be other states than the real ones, or have other shapes.", "The real crystal may be a metal, without these band edges.", "The magnetic cell is twice as large as the crystal's primitive cell. That folds the bands, so the next band can be the same one, brought from another wavevector.", "The remaining notes are on the crystal's structure and ground state.", "The crystal's relaxation moved far from the starting structure.", "In its magnetic order, a distortion shifts atoms by up to 0.03 Å, which is averaged out in the structure that is given.", "Without a U, the gap in r²SCAN of a compound with moments on an open d shell can be several times too narrow."]}, "run_times": {"this_property": ["r²SCAN single point with band energies, 8 runs (40 atoms, 60 k-points, spin-polarised): from 39 s (bands at 2 k-points) to 3.9 min (bands at 160 k-points) on 16 vCPUs (AMD EPYC), summing to 22 min.", "BoltzTraP2, band interpolation and Boltzmann transport (40 atoms, 20 bands, 542 irreducible k-points): 5 s on 4 vCPUs (AMD EPYC).", "Together these used 6.0 vCPU-hours."]}}